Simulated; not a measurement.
{"material": "amorphous SiO₂/largely crystalline HfO₂ with an oxide layer of 50% Ca and 50% La, at 3.6×10¹⁴ cations/cm²", "family": "thinner and thicker dipole layers between amorphous silica and largely crystalline hafnia", "design": {"dopant": "Ca", "codopant": "La", "share": 50, "cations": 4}, "added_cations_1e14_per_cm2": {"Ca": 1.81, "La": 1.81}, "method": "Learned potentials made this structure. NEP89 quenched the two films, and PET-MAD relaxed them, and then, with every mass set to 25 u, melted the middle of the stack at 5000 K, held it at 3200 K for 4.5 ps, cooled it to 1400 K in 9 ps and then to 100 K, and relaxed it. r²SCAN at 500 eV (PAW, Γ point, dipole correction) then relaxed it for up to 12 steps, towards 0.12 eV/Å. Atoms tagged 0 stayed where the potentials put them, and those tagged 2 moved as one body. The undoped stacks' and crystalline oxides' values were calculated beforehand in the DFT code, with the same PAW files. A threshold shift is the vacuum step of a blank, which is the same stack with a layer of HfO₂, less this stack's. The blank's layer has as many cations as this one. What HSE06 adds to the blank is taken from a blank with eight. No cell was tested for whether bonds still join the silica to the hafnia.", "check_against_measurements": "At this dose the method failed its check. With La, Al and Y, mean shifts from the blank were 0.165 V off, where predicting no shift gives 0.166, though the three came out in the measured order. From the stack with no layer, which wasn't the check's zero, they were 0.05 V off. The measured values were interpolated or scaled from other doses, and the other elements and quantities are unchecked at this one. No measured shift was compared for Ca. Measured with La alone, in other stacks: −55 mV for each 10¹⁴/cm² (Suarez-Segovia et al., IEEE Electron Device Letters), and −0.35 V from a cap of unknown dose (Sato et al., VLSI Symposium 2008).", "limits": "There is no silicon channel, gate metal or fixed charge, and the layer was put at the interface by hand. The potentials have no explicit long-range electrostatics. PET-MAD's energies favour large dipoles more than r²SCAN's do, so it probably exaggerates differences between layers. The slab's free faces can set its gap. The melt's height is fixed by an assumed volume for each oxide, which the added thickness mostly repeats.", "note": "This is one small glass. Its step scatters from glass to glass by 0.6 to 1.2 V, depending on the layer, so only the mean of many is a prediction. A state's shares are as the DFT code divides it among the atoms, and another division would give other shares.", "zero_of_the_shifts": "The blank only adds HfO₂ to HfO₂, which should shift nothing, yet its vacuum step lies 0.21 ± 0.05 V from that of the stack with no layer, for an unknown cause. So the zero of these shifts is unsure by about that much, and those from the blank were mostly more negative than the measured ones.", "threshold_shift_of_all_cells_V": {"mean": -0.35, "standard_error": 0.078, "cells": 127, "mean_from_the_stack_with_no_layer": -0.136}, "r2SCAN": {"vacuum_step_hafnia_less_silica_eV": -0.899, "slab_gap_eV": 4.214, "highest_filled_state_shares": {"O": 0.95, "Si": 0.0, "Hf": 0.05, "Ca": 0.0, "La": 0.0}, "lowest_empty_state_shares": {"O": 0.34, "Si": 0.0, "Hf": 0.32, "Ca": 0.0, "La": 0.34}, "threshold_shift_V": -0.834, "largest_force_left_eV_per_angstrom": 0.065, "dopants": {"Ca": {"effective_coordination_number": 4.63, "oxygen_bond_angstrom": 2.332, "share_of_its_oxygens_on_Si": 0.6, "share_of_its_oxygens_on_Hf": 0.5}, "La": {"effective_coordination_number": 6.22, "oxygen_bond_angstrom": 2.487, "share_of_its_oxygens_on_Si": 0.21, "share_of_its_oxygens_on_Hf": 0.86}}, "Si_O_Si_bridges": 44, "oxygens_on_one_Si": 8, "O_O_bonds": 0}, "structure_from_the_learned_potentials": {"cell_angstrom": [10.5, 10.5, 28.0], "elements": "O O O O Si O O Si Si Si O O Si O O O O Si Si O O O O O Si Si O Si O O O O O Si Si Si O Si Si Si Si O O O O O O Si O O O O O O O O O O Si Si Si O O Si O O Si O O O Si O O O O O Hf O O Hf O O O O Hf O O O O O O O Hf O Hf O Hf O O Hf O O Hf Hf Hf Hf O Hf Hf O O Hf O O Hf O O O O O O Hf Hf O Hf O O O O O Hf Hf Hf O O Hf O Hf O O Hf O O O Ca O O La O Ca O La O", "tags": "101101000001100010010001011001010111111110001101100101011110111010010001211112222122122111112211122211121112211212122121211121121212222212211222111111111", "positions_angstrom": [[8.992, 5.092, 12.852], [8.428, 9.501, 7.511], [0.65, 2.865, 9.961], [2.972, 2.606, 16.904], [6.46, 1.243, 6.034], [6.726, 8.71, 12.214], [7.334, 5.438, 5.751], [0.918, 10.482, 6.548], [5.293, 10.36, 8.279], [8.407, 6.592, 6.209], [3.147, 2.494, 6.117], [8.43, 3.7, 10.797], [6.737, 7.73, 10.906], [2.041, 4.934, 6.087], [6.105, 4.55, 8.001], [6.341, 0.931, 7.626], [5.096, 10.268, 9.883], [0.314, 2.493, 8.361], [7.405, 8.448, 8.206], [2.856, 8.976, 9.746], [0.814, 1.424, 7.271], [8.409, 8.034, 5.379], [5.873, 8.886, 7.817], [5.324, 2.709, 9.779], [0.693, 5.272, 6.955], [4.258, 9.027, 10.542], [5.957, 3.348, 12.464], [3.574, 0.929, 6.162], [9.287, 2.164, 8.754], [0.994, 5.92, 13.804], [3.861, 0.274, 7.638], [4.138, 9.213, 12.16], [2.281, 0.068, 5.65], [1.292, 9.21, 9.336], [5.378, 8.787, 13.159], [4.122, 6.253, 14.226], [1.604, 5.733, 11.05], [0.69, 6.335, 9.804], [9.511, 2.612, 10.292], [8.657, 5.265, 11.29], [0.179, 0.359, 11.609], [7.872, 6.982, 7.702], [10.147, 10.115, 5.6], [5.003, 0.852, 5.364], [5.188, 7.68, 10.376], [0.548, 7.929, 9.948], [0.218, 3.897, 7.62], [4.927, 3.355, 11.273], [3.516, 2.613, 11.637], [9.927, 5.966, 6.184], [1.153, 6.205, 8.183], [3.418, 5.447, 12.995], [7.592, 0.254, 5.374], [5.417, 9.761, 14.419], [3.555, 4.084, 8.128], [9.457, 1.501, 11.485], [5.327, 7.177, 13.584], [4.644, 4.839, 10.492], [2.419, 2.275, 12.739], [6.264, 4.364, 6.369], [1.854, 5.258, 12.6], [0.682, 10.497, 10.111], [9.714, 5.762, 10.161], [4.898, 4.13, 9.041], [1.401, 1.074, 12.385], [6.743, 2.852, 5.919], [3.355, 4.049, 6.502], [1.479, 3.644, 12.887], [0.94, 9.397, 7.752], [4.732, 4.597, 5.814], [8.635, 9.6, 5.901], [7.638, 8.47, 9.797], [4.526, 9.565, 20.82], [3.26, 4.191, 18.934], [0.535, 8.627, 14.961], [4.81, 6.111, 17.973], [9.379, 9.413, 14.296], [7.294, 0.818, 22.58], [1.997, 9.563, 20.614], [0.754, 2.565, 22.203], [7.294, 7.821, 22.592], [10.044, 5.843, 16.121], [7.294, 4.314, 22.586], [4.851, 4.319, 22.629], [3.562, 0.981, 15.842], [4.851, 7.813, 22.631], [4.53, 2.567, 20.815], [8.575, 7.493, 18.913], [8.45, 0.756, 19.094], [10.308, 2.755, 17.044], [8.686, 4.401, 18.804], [3.084, 1.855, 14.143], [5.999, 2.566, 22.209], [9.773, 9.564, 20.823], [4.343, 4.439, 16.989], [8.169, 3.816, 15.12], [7.895, 3.621, 17.087], [4.852, 0.818, 22.631], [7.246, 6.074, 20.631], [5.998, 9.565, 22.212], [0.799, 4.787, 18.653], [7.346, 6.257, 11.243], [1.274, 6.987, 15.587], [0.749, 6.066, 22.205], [1.559, 2.914, 18.418], [2.3, 9.758, 18.483], [0.981, 7.359, 17.758], [3.411, 7.815, 21.1], [5.994, 6.066, 22.212], [0.916, 0.838, 18.501], [7.732, 1.607, 16.889], [8.658, 7.817, 21.114], [2.51, 5.389, 16.628], [7.244, 9.567, 20.627], [6.65, 7.095, 18.25], [4.528, 6.067, 20.812], [10.107, 4.319, 22.633], [5.968, 3.416, 17.626], [2.048, 7.819, 22.578], [7.843, 8.274, 14.743], [9.774, 6.069, 20.819], [2.492, 6.162, 18.511], [9.581, 0.878, 17.545], [3.606, 0.639, 18.965], [3.414, 4.317, 21.097], [7.494, 5.864, 16.968], [2.548, 9.997, 16.539], [2.001, 2.568, 20.614], [6.47, 8.797, 17.336], [2.048, 4.312, 22.571], [6.948, 10.117, 15.791], [3.416, 0.816, 21.098], [8.662, 4.318, 21.112], [10.108, 0.817, 22.632], [9.777, 2.569, 20.819], [0.753, 9.563, 22.204], [3.239, 7.998, 19.002], [8.665, 0.817, 21.109], [2.047, 0.813, 22.568], [4.959, 5.194, 15.165], [9.743, 6.04, 18.101], [1.998, 6.072, 20.618], [10.105, 7.814, 22.636], [7.25, 2.571, 20.625], [7.767, 2.441, 13.146], [5.38, 0.791, 16.504], [3.152, 7.289, 14.932], [6.093, 1.196, 18.75], [10.059, 9.658, 12.427], [10.45, 4.068, 14.82], [9.116, 9.92, 16.348], [7.447, 6.02, 14.491], [8.057, 0.494, 14.26]]}, "structure_after_r2SCAN": {"cell_angstrom": [10.5, 10.5, 28.0], "elements": "O O O O Si O O Si Si Si O O Si O O O O Si Si O O O O O Si Si O Si O O O O O Si Si Si O Si Si Si Si O O O O O O Si O O O O O O O O O O Si Si Si O O Si O O Si O O O Si O O O O O Hf O O Hf O O O O Hf O O O O O O O Hf O Hf O Hf O O Hf O O Hf Hf Hf Hf O Hf Hf O O Hf O O Hf O O O O O O Hf Hf O Hf O O O O O Hf Hf Hf O O Hf O Hf O O Hf O O O Ca O O La O Ca O La O", "tags": "101101000001100010010001011001010111111110001101100101011110111010010001211112222122122111112211122211121112211212122121211121121212222212211222111111111", "positions_angstrom": [[9.01, 5.14, 12.807], [8.428, 9.501, 7.511], [0.642, 2.89, 9.956], [2.886, 2.823, 16.837], [6.46, 1.243, 6.034], [6.708, 8.777, 12.164], [7.334, 5.438, 5.751], [0.918, 10.482, 6.548], [5.293, 10.36, 8.279], [8.407, 6.592, 6.209], [3.147, 2.494, 6.117], [8.418, 3.733, 10.776], [6.72, 7.76, 10.892], [2.041, 4.934, 6.087], [6.105, 4.55, 8.001], [6.341, 0.931, 7.626], [5.086, 10.276, 9.876], [0.314, 2.493, 8.361], [7.405, 8.448, 8.206], [2.849, 8.947, 9.712], [0.814, 1.424, 7.271], [8.409, 8.034, 5.379], [5.873, 8.886, 7.817], [5.297, 2.708, 9.776], [0.693, 5.272, 6.955], [4.24, 9.031, 10.516], [5.89, 3.366, 12.458], [3.574, 0.929, 6.162], [9.287, 2.164, 8.754], [0.968, 6.044, 13.729], [3.861, 0.274, 7.638], [4.102, 9.25, 12.122], [2.281, 0.068, 5.65], [1.288, 9.226, 9.332], [5.36, 8.87, 13.109], [4.082, 6.366, 14.16], [1.591, 5.788, 11.0], [0.663, 6.374, 9.776], [9.502, 2.64, 10.28], [8.646, 5.303, 11.254], [0.16, 0.392, 11.58], [7.872, 6.982, 7.702], [10.147, 10.115, 5.6], [5.003, 0.852, 5.364], [5.177, 7.691, 10.357], [0.503, 7.964, 9.926], [0.218, 3.897, 7.62], [4.879, 3.372, 11.256], [3.446, 2.658, 11.577], [9.927, 5.966, 6.184], [1.153, 6.205, 8.183], [3.391, 5.53, 12.944], [7.592, 0.254, 5.374], [5.418, 9.868, 14.34], [3.555, 4.084, 8.128], [9.429, 1.518, 11.448], [5.307, 7.264, 13.523], [4.646, 4.859, 10.476], [2.351, 2.365, 12.694], [6.264, 4.364, 6.369], [1.827, 5.346, 12.554], [0.728, 10.538, 10.1], [9.686, 5.793, 10.114], [4.898, 4.13, 9.041], [1.33, 1.155, 12.388], [6.743, 2.852, 5.919], [3.355, 4.049, 6.502], [1.43, 3.742, 12.834], [0.94, 9.397, 7.752], [4.732, 4.597, 5.814], [8.635, 9.6, 5.901], [7.646, 8.475, 9.79], [4.438, 9.805, 20.712], [3.179, 4.413, 18.845], [0.519, 8.786, 14.877], [4.748, 6.301, 17.895], [9.334, 9.522, 14.239], [7.207, 1.058, 22.472], [1.909, 9.803, 20.506], [0.667, 2.805, 22.094], [7.207, 8.061, 22.484], [9.981, 6.017, 16.008], [7.206, 4.554, 22.478], [4.764, 4.559, 22.521], [3.478, 1.186, 15.822], [4.763, 8.053, 22.523], [4.442, 2.807, 20.707], [8.508, 7.698, 18.809], [8.387, 0.982, 18.986], [10.214, 2.956, 16.948], [8.614, 4.617, 18.716], [3.027, 1.992, 14.099], [5.912, 2.806, 22.101], [9.685, 9.804, 20.715], [4.284, 4.614, 16.943], [8.1, 3.954, 15.06], [7.824, 3.782, 17.019], [4.765, 1.058, 22.523], [7.158, 6.314, 20.523], [5.91, 9.805, 22.104], [0.727, 5.001, 18.55], [7.33, 6.291, 11.253], [1.241, 7.14, 15.484], [0.662, 6.306, 22.097], [1.463, 3.131, 18.332], [2.199, 9.966, 18.383], [0.911, 7.558, 17.645], [3.324, 8.055, 20.992], [5.906, 6.306, 22.104], [0.831, 1.059, 18.417], [7.66, 1.753, 16.762], [8.571, 8.057, 21.005], [2.458, 5.586, 16.542], [7.156, 9.807, 20.519], [6.588, 7.274, 18.164], [4.441, 6.307, 20.704], [10.019, 4.559, 22.525], [5.897, 3.565, 17.548], [1.96, 8.058, 22.47], [7.82, 8.374, 14.69], [9.687, 6.309, 20.711], [2.43, 6.384, 18.412], [9.517, 1.067, 17.437], [3.518, 0.845, 18.844], [3.327, 4.556, 20.989], [7.43, 6.037, 16.881], [2.44, 10.197, 16.442], [1.914, 2.808, 20.506], [6.434, 9.0, 17.28], [1.96, 4.552, 22.463], [6.899, 10.292, 15.71], [3.329, 1.056, 20.989], [8.575, 4.558, 21.004], [10.02, 1.057, 22.524], [9.689, 2.809, 20.711], [0.665, 9.803, 22.096], [3.168, 8.229, 18.896], [8.577, 1.057, 21.001], [1.96, 1.053, 22.46], [4.912, 5.322, 15.115], [9.68, 6.252, 17.984], [1.911, 6.312, 20.51], [10.018, 8.054, 22.528], [7.162, 2.811, 20.517], [7.746, 2.55, 13.107], [5.309, 0.936, 16.408], [3.12, 7.441, 14.823], [6.028, 1.317, 18.656], [10.037, 9.674, 12.359], [10.381, 4.222, 14.749], [9.09, 10.084, 16.262], [7.414, 6.138, 14.402], [8.036, 0.611, 14.166]]}, "run_times": ["melt and quench of 2 cells with the learned potential PET-MAD, 64 runs (153 atoms): 2,078 to 5,791 s each on 4 vCPUs (AMD EPYC, Intel Xeon).", "r²SCAN relaxation, 127 runs (153 atoms): 92 to 796 s each on 16 vCPUs (AMD EPYC, Intel Xeon).", "HSE06 single point, 4 runs (153 atoms): 467 to 1,190 s each on 16 vCPUs (AMD EPYC, Intel Xeon)."]}